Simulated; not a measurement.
{"formula": "K2NaLaF6", "space_group": "P2_1/c", "property": "effective masses", "method": {"name": "r²SCAN without spin–orbit coupling or phonons, as the bare bands' conductivity masses, averaged over each edge's carriers at 300 K", "program": "The DFT code and BoltzTraP2 26.3.1", "known_error": "We have no test on bands as narrow as its holes', whose masses depend strongly on the functional, and whose real carriers often hop as small polarons, while in our tests the electrons' masses of 12 semiconductors were 8% off HSE06's."}, "notes": ["A carrier's mass is the harmonic mean over directions.", "The distance to the next band is the least at one k-point, among the states within 0.1 eV of the edge.", "Values are capped at 50 mₑ. A heavier mass is only rough, and the interpolation's noise can make it far too light.", "Coordinates of k are in the reciprocal axes of the conventional cell.", "The remaining notes are on the crystal's structure and ground state.", "The gap of a halide in r²SCAN is typically 25 to 35% too narrow, by our tests."], "caution": "Some of these results are doubtful; see the notes after them.", "values": {"electron_mass_mₑ": 0.59, "electron_masses_by_direction_mₑ": {"at 6° from c": 0.58, "along b": 0.59, "at 6° from the normal to the bc plane": 0.6}, "electron_density_of_states_mass_mₑ": 0.58, "effective_density_of_conduction_states_at_300_K_per_cm3": 1.1e+19, "conduction_bottom_at": "Γ", "distance_to_the_next_conduction_band_eV": 0.2, "hole_mass_mₑ": 16, "hole_masses_by_direction_mₑ": {"along c": 8.2, "along b": 20, "normal to the bc plane": "over 50"}, "hole_density_of_states_mass_mₑ": 18, "effective_density_of_valence_states_at_300_K_per_cm3": 1.9e+21, "valence_top_at": "Γ", "distance_to_the_next_valence_band_eV": 0.0}, "structure": {"cell": {"a": 6.224, "b": 6.39, "c": 10.675, "beta": 124.02}, "sites": [["K", "4e", 0.2257, 0.0527, 0.746], ["Na", "2a", 0, 0, 0], ["La", "2d", 0.5, 0, 0.5], ["F", "4e", 0.1498, 0.2055, 0.4462], ["F", "4e", 0.234, 0.7096, 0.4398], ["F", "4e", 0.3561, 0.0437, 0.2485]], "relaxed_in": "r²SCAN", "starting_structure": "a calculated one from the Alexandria database"}, "ground_state": {"method": "r²SCAN", "program": "dft", "energy_above_hull_meV_per_atom": 76, "magnetic_order": "none"}, "notes_on_the_results": {"notes": ["Holes, whose edge lies at Γ: 8.18 mₑ along c, 19.9 along b and 76 normal to the bc plane, with a harmonic mean of 16.2. Their density-of-states mass, with all bands and valleys, is 17.7 mₑ. At the edge's own wavevector, the next band lies 0.15 eV lower. Among the states within 0.1 eV of the edge, that vertical distance falls to zero.", "With spin–orbit coupling the valence top is at the zone-boundary point k = (0.5, 0, 0), so the holes' masses may differ from these."]}, "run_times": {"this_property": ["r²SCAN single point with band energies, 5 runs (20 atoms, 36 k-points): from 10 s (bands at 48 k-points) to 34 s (bands at 320 k-points) on 16 vCPUs (Intel Xeon), summing to 1.9 min.", "r²SCAN single point with band energies (20 atoms, 36 k-points, bands at 1 k-point): 15 s on 4 vCPUs (Intel Xeon).", "BoltzTraP2, band interpolation and Boltzmann transport (20 atoms, 20 bands, 542 irreducible k-points): 8 s on 4 vCPUs (Intel Xeon).", "Together these used 32 vCPU-minutes."]}}